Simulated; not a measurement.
{"formula": "LiCe5Te8", "space_group": "C2", "property": "Bader charges", "method": {"name": "r²SCAN+rVV10, with Bader's analysis of the density", "program": "our DFT code", "known_error": "In our tests on over 100 crystals, our DFT code's and VASP's mean charges of an element differed by 0.01 e in the median, and by about 0.3 e at most, in perchlorates, where our DFT code's match a calculation with all the electrons."}, "notes": ["Sites are numbered by element in the order of the structure's list, and are given only where an element's atoms differ by 0.05 e or more.", "A Bader charge is not an oxidation state: in a salt it's usually smaller, and in an alloy it also counts how the atoms share the space.", "Our own script averages the atoms' charges, and gives any maximum of the density on a bond between two like atoms of a non-metal or metalloid to those atoms.", "The values leave out spin–orbit coupling.", "The remaining notes are on the crystal's structure and ground state.", "r²SCAN leaves the 4f electron of trivalent Ce at the Fermi level, which can make an insulator a metal. A partly filled 4f shell has several states in r²SCAN, and a calculation can end in one that is up to 0.1 eV per atom above the lowest.", "r²SCAN+rVV10 can choose the wrong magnetic order, or give one to a crystal that really has none."], "caution": "The crystal's structure or ground state is in some doubt; see the notes after the results.", "values": {"mean_charges_e": {"Li": 0.91, "Ce": 1.66, "Te": -1.15}, "charges_of_unlike_sites_e": {"Te1": -1.16, "Te2": -1.16, "Te3": -1.12, "Te4": -1.18}, "mean_basin_volumes_Å3": {"Li": 4.7, "Ce": 22.2, "Te": 40.1}}, "structure": {"cell": {"a": 13.422, "b": 9.674, "c": 9.497, "beta": 134.95}, "sites": [["Li", "2a", 0, 0, 0], ["Ce", "2b", 0, 0.7949, 0.5], ["Ce", "4c", 0.1244, 0.4133, 0.8722], ["Ce", "4c", 0.2449, 0.1727, 0.6185], ["Te", "4c", 0.0725, 0.089, 0.7561], ["Te", "4c", 0.0752, 0.7331, 0.8963], ["Te", "4c", 0.1793, 0.3553, 0.2557], ["Te", "4c", 0.1835, 0.4978, 0.613]], "relaxed_in": "r²SCAN+rVV10", "starting_structure": "a calculated one from the Alexandria database"}, "ground_state": {"method": "r²SCAN+rVV10", "program": "our DFT code", "energy_above_hull_meV_per_atom": 9, "magnetic_order": "ferrimagnetic"}, "notes_on_the_results": {"notes": ["The remaining notes are on the crystal's structure and ground state.", "The crystal's relaxation began in space group I-4 with 14 atoms in the primitive cell, and didn't keep that symmetry.", "Beside the open 4f shell of trivalent Ce, the gap in r²SCAN+rVV10 usually opens at the 4f levels, and one of this size was typically a third of HSE06's in our tests."]}, "run_times": {"this_property": ["Our DFT code, r²SCAN+rVV10 single point with Bader charges (14 atoms, 96 k-points, spin-polarised): 25 min on 16 vCPUs (Intel Xeon)."]}}